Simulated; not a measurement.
{"formula": "GaSiS3", "space_group": "P-31m", "property": "relaxed structure and formation energy", "method": {"name": "r²SCAN+rVV10", "program": "dft", "known_error": "On layered crystals in our tests, it missed measured formation enthalpies by 0.08 eV per atom and volumes by 1.9% on average. Its competing phases and elements may have used any of our builds. Put on one zero, their energies agreed within 0.13 meV per atom in nine of ten, but about one magnetic run in fifty ended in another state."}, "notes": ["A learned potential took the relaxation's first steps, and DFT finished it. No distortion of lower symmetry was looked for, except any that an order of spins or orbitals brings, so the crystal may be unstable against one.", "The hull is built from a list of measured and predicted phases of these elements, in the same method. Most of those were relaxed by a learned potential and then loosely by DFT, which in a few left the potential's cell as it was.", "Our list of phases has no other structure of this formula, so none was compared.", "The gap in r²SCAN+rVV10 is typically 20 to 30% too narrow, by our tests."], "structure": {"cell": {"a": 5.981, "c": 6.436}, "sites": [["Ga", "2c", "1/3", "2/3", 0], ["Si", "2e", 0, 0, 0.173], ["S", "6k", 0.3483, 0, 0.2448]], "relaxed_in": "r²SCAN+rVV10", "before_relaxation": {"source": "a guess, made by putting other elements into a structure that a learned potential had relaxed, and scaling its cell", "space_group": "P-31m", "cell": {"a": 6.074, "c": 7.089}, "sites": [["Ga", "2c", "1/3", "2/3", 0], ["Si", "2e", 0, 0, 0.1519], ["S", "6k", 0.3547, 0, 0.2234]]}}, "values": {"formation_energy_eV_per_atom": -0.654, "energy_above_hull_meV_per_atom": 107, "cohesive_energy_eV_per_atom": 4.07, "band_gap_eV": 1.65, "gap_is_direct": false, "least_direct_gap_eV": 2.06, "density_g_per_cm3": 3.23, "volume_Å3_per_atom": 19.94, "magnetic_order": "none", "dimensions_of_bonding": 2, "is_polar": false, "nearest_neighbours_Å": {"Si–S": 2.13, "Ga–S": 2.51}, "neighbours": {"Ga": "6 S at 2.51 Å [GaS₆ octahedron, angles 85 to 98°]", "Si": "3 S at 2.13 Å and 1 Si at 2.23 Å [SiS₃, with angles of 115°]", "S": "1 Si at 2.13 Å and 2 Ga at 2.51 Å"}, "shortest_distances_of_other_pairs_Å": {"Ga–Ga": 3.45, "Ga–Si": 3.63}, "lowest_mixture_of_other_formulas": [{"formula": "SiS2", "space_group": "P2_1/c", "share_of_atoms": 0.6, "formation_energy_eV_per_atom": -0.753, "structure_is_from": "the Materials Project"}, {"formula": "GaS", "space_group": "P6_3/mmc", "share_of_atoms": 0.4, "formation_energy_eV_per_atom": -0.774, "structure_is_from": "the Materials Project"}], "energy_above_that_mixture_meV_per_atom": 107}, "notes_on_the_results": {"notes": ["Through its 6 S, Ga shares edges with 3 Ga, and corners with 6 Si. Through its 3 S, Si shares corners with 6 Ga.", "The strongest bonds, judged by their lengths, form layers, and the shortest contact between those is S–S at 3.75 Å.", "The formation energy is relative to α-Ga, diamond Si and orthorhombic S₈.", "The SiS₂ in the mixture lies 7 meV per atom below a measured form, which is in space group Ibam (COD 1010272).", "No moments survive from a start with parallel spins.", "The band gap is indirect, from a point near k = (0.29, 0.24, 0.14) to a point near k = (0.62, −0.25, 0.32). The least direct gap lies at a point near k = (0.4, 0.2, 0.08). Here k is in the reciprocal axes of the conventional cell."]}, "run_times": {"relaxation_and_ground_state": ["The learned potential PET-MAD, first guess at the structure, which DFT may not use (10 atoms): 16 s on 4 vCPUs (AMD EPYC).", "r²SCAN+rVV10 single point (10 atoms, 4×4×4 k-mesh, spin-polarised): 11 s on 4 vCPUs (AMD EPYC).", "r²SCAN+rVV10 relaxation (10 atoms, 4×4×4 k-mesh, 7 steps): 15 s on 4 vCPUs (AMD EPYC).", "r²SCAN+rVV10 relaxation (10 atoms, 294 k-points, 2 steps): 5 s on 16 vCPUs (AMD EPYC).", "r²SCAN+rVV10 single point with band energies, 5 runs (10 atoms, 4×4×4 k-mesh): from 7 s (bands at 21 k-points) to 13 s (bands at 63 k-points) on 4 vCPUs (AMD EPYC), summing to 50 s.", "Together these used 7.5 vCPU-minutes."]}}